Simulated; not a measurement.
{"formula": "LiSrBO3", "space_group": "P2_1/c", "property": "relaxed structure and ground state", "method": {"name": "PBEsol", "program": "VASP 6.6.1", "in_general": "The crystal is relaxed with density functional theory in VASP, a plane-wave PAW code, using PBEsol, a GGA functional, with spin. DFT starts from a learned potential's guess (PET-MAD or PET-OMat) where that lies near the starting structure, and from the starting structure too where the guess goes far. A few collinear magnetic orders are tried wherever a moment survives, and the relaxation keeps the starting symmetry unless such an order lowers it. All this is at 0 K, for perfectly ordered crystals, without zero-point energy, spin–orbit coupling, a Hubbard U or long-range dispersion forces. VASP gives the energies, forces and stresses, and our own optimiser moves the atoms and the cell, with the stress corrected for the finite cutoff."}, "structure": {"cell": {"a": 6.493, "b": 6.656, "c": 7.717, "beta": 123.2}, "sites": [["Li", "4e", 0.0914, 0.094, 0.193], ["Sr", "4e", 0.3357, 0.6217, 0.1326], ["B", "4e", 0.2386, 0.1319, 0.9263], ["O", "4e", 0.0621, 0.1068, 0.7158], ["O", "4e", 0.2574, 0.5116, 0.5641], ["O", "4e", 0.3891, 0.2013, 0.4941]], "relaxed_in": "PBEsol", "starting_structure": "a measured one from the Crystallography Open Database", "before_relaxation": {"space_group": "P2_1/c", "cell": {"a": 6.48, "b": 6.68, "c": 7.702, "beta": 123.11}, "sites": [["Li", "4e", 0.0928, 0.0914, 0.193], ["Sr", "4e", 0.3344, 0.6238, 0.1324], ["B", "4e", 0.2384, 0.1326, 0.927], ["O", "4e", 0.0618, 0.1105, 0.7178], ["O", "4e", 0.2596, 0.5103, 0.5633], ["O", "4e", 0.3867, 0.2007, 0.494]]}}, "values": {"volume_Å3_per_atom": 11.63, "density_g_per_cm3": 3.65, "formation_energy_eV_per_atom": -2.703, "band_gap_eV": 4.46, "least_direct_gap_eV": 4.71, "magnetic_order": "none"}, "measured": ["Measured at an unlisted temperature: a = 6.480 Å, b = 6.680 Å, c = 7.702 Å and β = 123.11° (Cheng et al., Chemistry of Materials 13, 1841, 2001; COD 4001744). The relaxed volume is 0.1% smaller. In the measured cell, the relaxed fractional coordinates put every atom within 0.03 Å of its measured place."], "notes_on_the_results": {"notes": ["Relaxed LiSrBO₃: space group P2_1/c, 24 atoms in the primitive cell, 11.63 Å³ per atom, 3.65 g/cm³", "Neighbours: Li has 5 O at 1.95 to 2.17 Å. Sr has 7 O at 2.49 to 2.69 Å. B has 3 O (2 at 1.38 and 1 at 1.39 Å). O1 has 1 B at 1.39 Å, 2 Li at 2.01 and 2.02 Å and 2 Sr at 2.51 and 2.67 Å. O2 has 1 B at 1.38 Å, 2 Li at 1.95 and 2.11 Å and 2 Sr at 2.49 and 2.54 Å. O3 has 1 B at 1.38 Å, 1 Li at 2.17 Å and 3 Sr (1 at 2.51, 1 at 2.52 and 1 at 2.69 Å). The shortest Li–B distance is 2.35 Å, Li–Li 2.82 Å, Sr–B 2.99 Å, Li–Sr 3.15 Å and Sr–Sr 3.83 Å.", "Formation energy: −2.703 eV per atom, from bcc Li (space group Im-3m), fcc Sr (space group Fm-3m), α-rhombohedral B (space group R-3m) and O₂ molecules.", "Magnetism: no moments survive from a start with parallel spins.", "Band gap (PBEsol): 4.46 eV, indirect, from the zone-boundary point k = (0.5, 0, 0) to Γ. The least direct gap is 4.71 eV, at a point near k = (0.02, 0, 0.07). Here k is in the reciprocal axes of the conventional cell."]}, "run_times": {"this_calculation": ["The learned potential PET-MAD, first guess at the structure, which DFT may not use (24 atoms): 10 s on 4 vCPUs (Intel Xeon).", "VASP, PBEsol single point, 2 runs (24 atoms): 48 s (3×3×3 k-mesh, spin-polarised, light settings) and 95 s (72 k-points) on 32 vCPUs (AMD EPYC).", "The learned potential PET-OMat, finite-difference Hessian to precondition DFT's relaxation (24 atoms): 12 s on 4 vCPUs (AMD EPYC).", "VASP, PBEsol relaxation (24 atoms, 3×3×3 k-mesh, 5 steps): 2.5 min on 32 vCPUs (AMD EPYC).", "VASP, PBEsol single point with band energies (24 atoms, 36 k-points, bands at 106 k-points): 3.0 min on 32 vCPUs (AMD EPYC).", "Together these used 4.2 vCPU-hours."]}}